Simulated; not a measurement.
{"formula": "VIrSn", "space_group": "F-43m", "property": "band gap under pressure", "method": {"name": "r²SCAN, from cells of slightly less and more volume with the shape and atoms relaxed, at 0 K", "program": "dft", "known_error": "In our tests of r²SCAN on nine mostly stiff crystals without moments, the gap's dE/d ln V was on average 1.0 eV from the measured one and its dE/dP 7 meV per GPa, though a soft crystal's error per GPa can be many times that."}, "notes": ["The slopes leave out spin–orbit coupling, which can change them.", "The remaining notes are on the crystal's structure and ground state.", "In an intermetallic compound, boride, carbide or silicide of a transition metal, the gap in r²SCAN can be too wide as well as too narrow."], "caution": "Some of these results are doubtful; see the notes after them.", "values": {"gap_slope_with_pressure_meV_per_GPa": -1.2, "gap_slope_with_log_volume_eV": 0.21, "least_direct_gap_slope_with_log_volume_eV": -1.18, "hydrostatic_bulk_modulus_GPa": 180}, "structure": {"cell": {"a": 6.05}, "sites": [["V", "4a", 0, 0, 0], ["Ir", "4c", 0.25, 0.25, 0.25], ["Sn", "4b", 0.5, 0.5, 0.5]], "relaxed_in": "r²SCAN", "starting_structure": "a calculated one from the Alexandria database"}, "ground_state": {"method": "r²SCAN", "program": "dft", "energy_above_hull_meV_per_atom": 40, "band_gap_eV": 0.55, "band_gap_with_spin_orbit_eV": 0.49, "magnetic_order": "none"}, "notes_on_the_results": {"notes": ["With 2% less and more volume (steps of 0.02 in ln V), and the shape and atoms relaxed, the pressure changes by +3.77 and −3.44 GPa, which is a bulk modulus of 180 GPa.", "The r²SCAN gap changes by −4 meV when squeezed and by +4 meV when stretched, so dE/d ln V is 0.21 eV and dE/dP is −1.2 meV per GPa.", "The least direct gap changes by +24 meV when squeezed and by −24 meV when stretched, so its dE/d ln V is −1.18 eV and its dE/dP is 6.5 meV per GPa.", "A slope of under 1 eV in the volume is within the method's error, so even its sign is unsure."]}, "run_times": {"this_property": ["r²SCAN relaxation in a fixed cell, 3 runs (3 atoms, 9×9×9 k-mesh, 1 step): 7 s each on 4 vCPUs (AMD EPYC), summing to 21 s.", "r²SCAN single point with band energies, 3 runs (3 atoms, bands at 35 k-points): from 5 s (432 k-points) to 7 s (7×7×7 k-mesh) on 4 vCPUs, summing to 19 s.", "Together these used 2.7 vCPU-minutes."]}}